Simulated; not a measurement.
{"title": "Sn in place of C, by its depth in H-covered diamond(110)", "sort": "surface segregation", "process": "epitaxy on diamond from the vapour, or its doping, pretreatment or contamination", "equation": "Sn (deep) + C (shallow) → Sn (shallow) + C (deep)", "surface": "H-covered diamond(110): unreconstructed. Each dangling bond bears H.", "series": [{"series": "surface segregation, as the crystal changes (dopant: Sn; face: (110); cover: H)", "what_changes": "the crystal", "here": "diamond"}, {"series": "surface segregation, as the dopant changes (crystal: diamond; face: (110); cover: H)", "what_changes": "the dopant", "here": "Sn"}, {"series": "surface segregation, as the face changes (dopant: Sn; crystal: diamond; cover: H)", "what_changes": "the face", "here": "(110)"}], "method": {"slab": "The slab has 8 atomic layers, and was built at the bulk's r²SCAN+rVV10 lattice constants. Its lowest layer is held, as is the underside's ending of H. The top's reconstruction and cover were chosen, and weren't tested against others. The dopant was relaxed from the lattice's sites. No other form, such as an interstitial, was searched for. For this record DFT relaxed all but the 48 held atoms of the slab's 240 (SnC₁₉₁H₄₈), in a periodic cell of 10.06 by 10.67 Å at 90° (1.07 nm²) that is 22.5 Å high.", "dft": "Plane-wave PAW DFT in our DFT code, with a cutoff of 510 eV (around which the plane waves fade out), a 2×2 mesh of k-points shifted from Γ by 0.5 and 0.5 of a step, Gaussian smearing of 0.02 eV and a dipole correction. Structures were converged on r²SCAN+rVV10's own forces, to 0.03 eV/Å unless a doubt says otherwise, by our optimiser, in which a learned potential only chooses the next point. Each energy is then a single point with a search for lower electronic states, magnetic ones included. The values in HSE06-D3(BJ), rev-vdW-DF2, RPBE and ωB97M-V are such single points on r²SCAN+rVV10's structures, and not those methods' own minima or saddles. RPBE has no dispersion term, so can put a state that dispersion binds, as it does a large adsorbed molecule, far too high. The values on a finer k-mesh are single points on the same structures. VASP 6.6.1 repeated r²SCAN+rVV10's single points, with its own PAW datasets and a cutoff of 600 eV.", "search": "Each slab was relaxed by DFT from the built lattice, with no search for rebuilt forms, so a lower form may exist."}, "known_errors": ["This sort of step missed our check against measurements. Against 6 measured segregation enthalpies on Si(001) and Ge(001), r²SCAN+rVV10 was off by 0.29 eV on average (53% of their mean size), and too low in 4. On the same structures the error was 0.30 eV (53%) in HSE06-D3(BJ), 0.26 eV (47%) in rev-vdW-DF2, 0.28 eV (51%) in RPBE. Of 9 differences over 0.3 eV between those cases, r²SCAN+rVV10 had the right sign in 8, and was off by 0.39 eV (72%) on average. The references are all one laboratory's, from growth that may not have reached equilibrium, and no compound was checked.", "On our structures, mostly of non-metals, VASP's single points repeated 133 of r²SCAN+rVV10's barriers to 0.008 eV on average (1% of their mean size), and 159 reaction energies to 0.012 eV (1%). A finer k-mesh moved such values by under 0.01 eV on average (under 1%), and by 0.17 eV at most.", "Segregation energies can depend more on the k-mesh than that average, where the dopant gives a carrier. A dopant can also give its carrier to the surface's own states, and its energy then needn't have levelled off by the deep reference's layer.", "Energies are electronic ones, extrapolated to no smearing, with no zero-point, thermal or entropy terms and no spin–orbit coupling. They hold for this slab and coverage, and the slab's size wasn't varied for this case."], "doubts": ["Some of these results are doubtful; see the notes after them."], "values": [{"quantity": "segregation energy to the top atomic layer", "definition": "The neutral slab's energy with the Sn atom there, less that with it in the fifth atomic layer, so it's negative where the shallower site is favoured. There is one Sn atom to 107 Å² of the face, so neither state is the dilute bulk's. In a covered site the Sn atom starts bonded to that site's H.", "eV": {"r²SCAN+rVV10": -7.67, "HSE06-D3(BJ)": -7.32, "rev-vdW-DF2": -7.53, "RPBE": -7.62, "ωB97M-V": -7.5, "r²SCAN+rVV10 on a finer k-mesh": -7.67, "r²SCAN+rVV10 in VASP": -7.71}, "agreement": "The slab's 4 methods with dispersion agree on the sign, and span 0.35 eV, or 5% of r²SCAN+rVV10's value. RPBE, without dispersion, has the same sign as r²SCAN+rVV10."}, {"quantity": "segregation energy to the second atomic layer", "definition": "As for the value before, at this site.", "eV": {"r²SCAN+rVV10": -2.98, "HSE06-D3(BJ)": -2.86, "rev-vdW-DF2": -2.85, "RPBE": -2.89, "ωB97M-V": -2.92, "r²SCAN+rVV10 on a finer k-mesh": -2.98, "r²SCAN+rVV10 in VASP": -2.99}, "agreement": "The slab's 4 methods with dispersion agree on the sign, and span 0.13 eV, or 4% of r²SCAN+rVV10's value. RPBE, without dispersion, has the same sign as r²SCAN+rVV10."}, {"quantity": "segregation energy to the third atomic layer", "definition": "As for the value before, at this site.", "eV": {"r²SCAN+rVV10": -0.68, "HSE06-D3(BJ)": -0.64, "rev-vdW-DF2": -0.66, "RPBE": -0.67, "ωB97M-V": -0.66, "r²SCAN+rVV10 on a finer k-mesh": -0.68, "r²SCAN+rVV10 in VASP": -0.68}, "agreement": "The slab's 4 methods with dispersion agree on the sign, and span 0.04 eV, or 6% of r²SCAN+rVV10's value. RPBE, without dispersion, has the same sign as r²SCAN+rVV10."}, {"quantity": "segregation energy to the fourth atomic layer", "definition": "As for the value before, at this site.", "eV": {"r²SCAN+rVV10": -0.14, "HSE06-D3(BJ)": -0.14, "rev-vdW-DF2": -0.14, "RPBE": -0.14, "ωB97M-V": -0.15, "r²SCAN+rVV10 on a finer k-mesh": -0.14, "r²SCAN+rVV10 in VASP": -0.14}, "agreement": "The slab's 4 methods with dispersion agree on the sign, and span 0.01 eV, or 7% of r²SCAN+rVV10's value. RPBE, without dispersion, has the same sign as r²SCAN+rVV10."}], "states": {"about": "All of these are r²SCAN+rVV10's, unless a key names another method. An atom's number is its place in the cell, and a bonded neighbour is any atom within about 1.3 times the sum of the covalent radii, which at a saddle can be a mere contact. A slab's gap and edges are those of the whole thin slab at its k-points, surface states and underside included, so they aren't the material's own. Those points omit Γ, so they can overstate even the slab's gap, and serve only to compare states. The dipole is the whole cell's, and is positive where its positive end is on top.", "each": [{"state": "Sn in the top atomic layer", "formula": "SnC₁₉₁H₄₈", "forms_relaxed_by_dft": 1, "bonded_neighbours_Å": {"Sn11": "H239 1.71, C6 2.02, C7 2.02, C35 2.20"}, "bader_charges_e": {"Sn11": 1.5}, "gap_eV": {"r²SCAN+rVV10": 2.89, "HSE06-D3(BJ)": 3.34}, "band_edges_from_the_vacuum_eV": {"r²SCAN+rVV10": {"highest_filled": -3.53, "lowest_empty": -0.63}, "HSE06-D3(BJ)": {"highest_filled": -3.97, "lowest_empty": -0.63}}, "dipole_e_Å": -0.05, "positions_Å": "C6 3.52 2.53 15.79; C7 6.54 2.53 15.79; Sn11 5.03 3.69 16.46; C35 5.03 4.53 14.43; H239 5.03 4.28 18.06"}, {"state": "Sn in the second atomic layer", "formula": "SnC₁₉₁H₄₈", "forms_relaxed_by_dft": 1, "bonded_neighbours_Å": {"Sn35": "10 C at 1.93 to 2.61"}, "bader_charges_e": {"Sn35": 1.76}, "gap_eV": {"r²SCAN+rVV10": 2.45, "HSE06-D3(BJ)": 2.89}, "band_edges_from_the_vacuum_eV": {"r²SCAN+rVV10": {"highest_filled": -3.01, "lowest_empty": -0.56}, "HSE06-D3(BJ)": {"highest_filled": -3.45, "lowest_empty": -0.56}}, "dipole_e_Å": 0.04, "positions_Å": "C6 3.68 2.50 15.80; C7 6.38 2.50 15.80; C11 5.03 3.03 16.34; C14 3.69 6.38 15.71; C15 6.37 6.38 15.71; C34 2.46 4.48 14.45; Sn35 5.03 4.33 14.85; C36 7.60 4.48 14.45; C38 3.55 5.51 14.47; C39 6.51 5.51 14.47; C59 5.03 3.43 13.06"}, {"state": "Sn in the third atomic layer", "formula": "SnC₁₉₁H₄₈", "forms_relaxed_by_dft": 1, "bonded_neighbours_Å": {"Sn59": "16 C at 1.89 to 2.68"}, "bader_charges_e": {"Sn59": 1.77}, "gap_eV": {"r²SCAN+rVV10": 2.43, "HSE06-D3(BJ)": 2.87}, "band_edges_from_the_vacuum_eV": {"r²SCAN+rVV10": {"highest_filled": -3.01, "lowest_empty": -0.59}, "HSE06-D3(BJ)": {"highest_filled": -3.45, "lowest_empty": -0.59}}, "dipole_e_Å": -0.04, "positions_Å": "C11 5.03 3.51 15.90; C30 3.72 1.71 14.48; C31 6.35 1.71 14.48; C35 5.03 4.64 14.88; C38 3.75 5.40 14.57; C39 6.31 5.40 14.57; C54 3.52 2.47 13.19; C55 6.54 2.47 13.19; C58 2.45 3.53 13.19; Sn59 5.03 3.61 13.27; C60 7.61 3.53 13.19; C78 3.72 1.72 11.90; C79 6.34 1.72 11.90; C83 5.03 4.63 11.67; C86 3.75 5.39 11.87; C87 6.31 5.39 11.87; C107 5.03 3.58 10.59"}, {"state": "Sn in the fourth atomic layer", "formula": "SnC₁₉₁H₄₈", "forms_relaxed_by_dft": 1, "bonded_neighbours_Å": {"Sn83": "16 C at 1.88 to 2.64"}, "bader_charges_e": {"Sn83": 1.77}, "gap_eV": {"r²SCAN+rVV10": 2.41, "HSE06-D3(BJ)": 2.84}, "band_edges_from_the_vacuum_eV": {"r²SCAN+rVV10": {"highest_filled": -2.97, "lowest_empty": -0.56}, "HSE06-D3(BJ)": {"highest_filled": -3.41, "lowest_empty": -0.57}}, "dipole_e_Å": -0.02, "positions_Å": "C35 5.03 4.42 14.59; C54 3.75 2.61 13.27; C55 6.31 2.61 13.27; C59 5.03 3.37 13.51; C62 3.72 6.29 13.22; C63 6.34 6.29 13.22; C82 2.45 4.48 11.93; Sn83 5.03 4.43 11.95; C84 7.62 4.48 11.93; C86 3.51 5.54 11.93; C87 6.55 5.54 11.93; C102 3.75 2.61 10.61; C103 6.31 2.61 10.61; C107 5.03 3.37 10.40; C110 3.72 6.29 10.64; C111 6.35 6.29 10.64; C131 5.03 4.42 9.33"}, {"state": "Sn in the fifth atomic layer", "formula": "SnC₁₉₁H₄₈", "forms_relaxed_by_dft": 1, "bonded_neighbours_Å": {"Sn107": "16 C at 1.88 to 2.62"}, "bader_charges_e": {"Sn107": 1.77}, "gap_eV": {"r²SCAN+rVV10": 2.42, "HSE06-D3(BJ)": 2.85}, "band_edges_from_the_vacuum_eV": {"r²SCAN+rVV10": {"highest_filled": -2.97, "lowest_empty": -0.55}, "HSE06-D3(BJ)": {"highest_filled": -3.41, "lowest_empty": -0.56}}, "dipole_e_Å": -0.01, "positions_Å": "C59 5.03 3.59 13.30; C78 3.72 1.71 11.96; C79 6.35 1.71 11.96; C83 5.03 4.64 12.24; C86 3.75 5.39 12.01; C87 6.31 5.39 12.01; C102 3.50 2.46 10.67; C103 6.56 2.46 10.67; C106 2.44 3.52 10.67; Sn107 5.03 3.56 10.69; C108 7.62 3.52 10.67; C126 3.72 1.71 9.38; C127 6.35 1.71 9.38; C131 5.03 4.64 9.15; C134 3.75 5.39 9.35; C135 6.31 5.39 9.35; C155 5.03 3.57 8.08"}]}, "notes_on_the_results": {"doubts": ["As DFT relaxed the state “Sn in the top atomic layer”, Sn11–C30, Sn11–C31, Sn11–C38, Sn11–C39 and Sn11–C59 parted.", "As DFT relaxed the state “Sn in the second atomic layer”, Sn35–C83 parted.", "The slab is bonded otherwise in the state “Sn in the fourth atomic layer” than in “Sn in the fifth atomic layer” (C62–Sn83, C63–Sn83, Sn83–C102 and Sn83–C103 formed, and C86–C107 and C87–C107 parted), so the energy between them includes that rebuilding."]}, "run_times": ["r²SCAN+rVV10 relaxation in our DFT code, with the learned potential PET-MAD choosing the steps, 5 runs (240 atoms): 96 to 183 s each on 16 vCPUs (AMD EPYC, Intel Xeon).", "r²SCAN+rVV10 single point in our DFT code, with a search for lower electronic states, 10 runs (240 atoms): 102 to 450 s each on 16 vCPUs (AMD EPYC, Intel Xeon, Intel Xeon 6975P-C).", "rev-vdW-DF2 single point in our DFT code, with a search for lower electronic states, 5 runs (240 atoms): 86 to 142 s each on 16 vCPUs (AMD EPYC, Intel Xeon 6975P-C, Intel Xeon Platinum 8488C).", "RPBE single point in our DFT code, with a search for lower electronic states, 5 runs (240 atoms): 62 to 170 s each on 16 vCPUs (AMD EPYC, Intel Xeon).", "HSE06-D3(BJ) single point in our DFT code, with a search for lower electronic states, 5 runs (240 atoms): 502 to 1,304 s each on 16 vCPUs (AMD EPYC, AMD EPYC 9755, Intel Xeon, Intel Xeon 6975P-C).", "ωB97M-V single point in our DFT code, with a search for lower electronic states, 5 runs (240 atoms): 2,518 to 4,611 s each on 16 vCPUs (Intel Xeon, Intel Xeon 6975P-C, Intel Xeon Platinum 8488C)."]}